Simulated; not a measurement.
{"formula": "CoBr2", "space_group": "P-3m1", "property": "an insulator's onset of absorption, refractive index and limiting solar efficiency", "method": {"name": "an absorption spectrum, starting from the crystal as relaxed in r²SCAN+U+rVV10 (U = 2.3 eV on Co)", "program": "Our DFT code; VASP 6.6.1", "settings": {"gap": "G0W0", "wavelength": 589, "thickness": 500}, "run_in": "r²SCAN+U+rVV10", "by_quantity": ["optical gap: r²SCAN+U+rVV10 with independent particles and G₀W₀'s gap, where absorption reaches 1 per μm; by direct transitions alone, 0.40 eV above the indirect gap", "band gap: G₀W₀ from r²SCAN; by VASP", "birefringence: r²SCAN+U+rVV10 with independent particles and G₀W₀'s gap, at 589 nm; in size", "birefringence: r²SCAN+U+rVV10 with independent particles and G₀W₀'s gap, at long wavelengths; in size", "electronic permittivity: r²SCAN+U+rVV10 with independent particles and G₀W₀'s gap; a mean over directions", "refractive index: r²SCAN+U+rVV10 with independent particles and G₀W₀'s gap, at 589 nm; a mean over directions", "refractive index: r²SCAN+U+rVV10 with independent particles and G₀W₀'s gap, at long wavelengths; a mean over directions"], "in_general": "Direct transitions are summed as independent particles, usually on r²SCAN's bands, and all are moved by one shift, to the chosen method's least direct gap. Excitons, local fields, phonons and spin–orbit coupling are left out. Abbe numbers are typically a quarter too high, and absorption near the edge is often only half the measured. Our DFT code gives the shifted dielectric function and the gap's transitions, from few k-points, since it interpolates by k·p theory. Our own scripts work out the absorption, indices, Kane energy and a film's limiting efficiency under NREL's ASTM G173 spectrum.", "caveats": ["A shift to G₀W₀'s gap, with no excitons to draw the absorption back down, tends to make the index and its dispersion too low, most where the gap is wide."]}, "notes": ["In a magnet one shift for all transitions is crude, and those within an ion's own shell, which colour many such crystals, are missing. Local fields would lower the index and the absorption most for light polarised perpendicular to its layers.", "A shift to G₀W₀'s gap, with no excitons to draw the absorption back down, tends to make the index and its dispersion too low, most where the gap is wide. Our tests of the index and the Abbe number were with HSE06's gap."], "values": {"photon_energy_at_which_absorption_reaches_1_per_μm_in_eV": "3.31 (by direct transitions alone, 0.40 eV above the indirect gap)", "height_of_the_onset_of_absorption_above_the_band_gap_in_eV": 0.4, "Kane_energy_of_the_transition_across_the_least_direct_gap_in_eV": 0.0, "spread_of_the_onset_of_absorption_between_polarisations_in_eV": 0.11, "absorption_coefficient_at_589_nm_in_per_μm": 0, "limiting_solar_efficiency_of_a_film_500_nm_thick_in_%": 2.2, "refractive_index_at_589_nm": 2.17, "refractive_index_at_589_nm_if_that_lies_below_the_direct_gap": 2.17, "long-wave_refractive_index_by_independent_particles": 2.09, "electronic_permittivity_by_independent_particles": 4.36, "birefringence_at_589_nm": 0.078, "birefringence_at_589_nm_if_that_lies_below_the_direct_gap": 0.078, "long-wave_birefringence_by_independent_particles": 0.068, "Abbe_number": 16.2, "band_gap_by_G₀W₀_to_which_the_spectrum_is_moved_in_eV": "2.91 (by VASP)"}, "structure": {"cell": {"a": 3.745, "c": 6.101}, "sites": [["Co", "1a", 0, 0, 0], ["Br", "2d", "1/3", "2/3", 0.2356]], "relaxed_in": "r²SCAN+U+rVV10 (U = 2.3 eV on Co)", "starting_structure": "a calculated one from the Materials Project"}, "notes_on_the_results": {"notes": ["Optical spectrum by independent particles, in our DFT code with r²SCAN+U+rVV10, without excitons, local fields, phonons or spin–orbit coupling. Every transition is moved up by 0.30 eV, which makes the least direct gap the same as in VASP's G₀W₀ from r²SCAN, 2.97 eV. The band gap in VASP's G₀W₀ from r²SCAN is 2.91 eV, and without phonons nothing is absorbed between the two.", "The transition across r²SCAN+U+rVV10's least direct gap is forbidden or nearly so: its Kane energy 2|p|²/m is under 0.01 eV. The first one at that point whose mean Kane energy is 1 eV or more lies 0.53 eV higher.", "Averaged over polarisations, absorption reaches 1 per μm (10⁴ cm⁻¹) at 3.31 eV, which is 0.40 eV above the band gap of 2.91 eV, and 10 per μm at 3.55 eV. At 589 nm (2.10 eV) there is none. Direct absorption that is under 1 per μm, but can still matter in a thick piece, begins at the least direct gap of 2.97 eV.", "Some polarisation reaches 1 per μm at 3.24 eV, and at 3.35 eV all of them do, a spread of 0.11 eV. By axis, it is first reached at 3.35 eV across c and 3.24 eV along c.", "Up to 10 eV, the mean ε₂ has peaks of 3.6 at 4.2 eV, 2.5 at 5.9 eV, 7.5 at 7.5 eV and 5.6 at 9.4 eV.", "With the ions held, the mean permittivity is 4.36 in the static limit, for a long-wave index of 2.09 and a birefringence of 0.068. At 589 nm the mean refractive index is 2.17 (2.20 across c and 2.12 along c), with a birefringence of 0.078. The mean index rises by 0.0722 from 656 to 486 nm, for an Abbe number of 16.2.", "Sunlight (AM1.5G) offers 2.4 mA/cm² above the band gap of 2.91 eV, of which a film 500 nm thick on a mirror, with no reflection at its front, absorbs 0.9 by direct transitions. With only the radiative loss of a perfect absorber with that gap, the film's efficiency would be 2.2%."]}, "run_times": {"this_calculation": ["Our DFT code, r²SCAN+U+rVV10 single point with band energies (6 atoms, 300 k-points, bands at 8 k-points, spin-polarised): 11 s on 4 vCPUs (AMD EPYC).", "Our DFT code, r²SCAN+U+rVV10 single point with independent-particle optics, 2 runs (6 atoms, 300 k-points, spin-polarised): 22 s (1 k-point for the optics, 23 empty bands) and 3.2 min (38 empty bands) on 4 vCPUs."]}}